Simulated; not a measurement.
{"formula": "Cu(NH3)5F2·NH3", "space_group": "P2_1", "property": "band gap", "method": {"name": "HSE06, without phonons or spin–orbit coupling", "program": "dft", "known_error": "In our tests on 44 magnetic insulators of 3d metals, HSE06 missed the measured gap, mostly an edge of absorption, by 0.7 eV on average, and was usually too wide."}, "notes": ["Whether the gap is direct is left open, since the calculated cell is nearly 2 copies of a smaller one, whose bands it folds together.", "Excitations within a partly filled d shell can absorb light far below this gap.", "The remaining notes are on the crystal's structure and ground state.", "r²SCAN+rVV10 can choose the wrong magnetic order, or give one to a crystal that really has none."], "caution": "The crystal's structure or ground state is in some doubt; see the notes after the results.", "structure": {"cell": {"a": 7.165, "b": 5.977, "c": 9.902, "beta": 111.36}, "sites": [["Cu", "2a", 0.1286, -0.0099, 0.2931], ["N", "2a", 0.0354, 0.7227, 0.649], ["N", "2a", 0.0768, 0.4822, 0.9099], ["N", "2a", 0.1866, 0.6606, 0.2738], ["N", "2a", 0.3411, -0.0041, 0.494], ["N", "2a", 0.35, 0.1524, 0.2075], ["N", "2a", 0.473, 0.1766, 0.8436], ["H", "2a", -0.0017, 0.9474, 0.0219], ["H", "2a", 0.0545, 0.3205, 0.4337], ["H", "2a", 0.0642, 0.5794, 0.203], ["H", "2a", 0.1098, 0.8196, 0.7375], ["H", "2a", 0.1405, 0.6377, 0.9349], ["H", "2a", 0.1358, 0.6365, 0.6164], ["H", "2a", 0.1853, 0.3652, 0.9243], ["H", "2a", 0.2287, 0.58, 0.3716], ["H", "2a", 0.3015, 0.6473, 0.2355], ["H", "2a", 0.3248, 0.8755, 0.5611], ["H", "2a", 0.3133, 0.0859, 0.1059], ["H", "2a", 0.342, 0.1494, 0.5401], ["H", "2a", 0.3677, 0.3199, 0.1989], ["H", "2a", 0.3761, 0.0824, 0.8745], ["H", "2a", 0.3892, 0.2815, 0.7633], ["H", "2a", 0.4448, 0.7727, 0.0703], ["H", "2a", 0.4766, 0.9726, 0.4825], ["H", "2a", 0.4863, 0.0906, 0.2719], ["F", "2a", 0.1785, 0.9417, 0.9263], ["F", "2a", 0.2993, 0.4605, 0.5636]], "relaxed_in": "r²SCAN+rVV10", "starting_structure": "a calculated one from the Materials Cloud three-dimensional crystals database, as copied in the data set Massive Atomic Diversity"}, "values": {"band_gap_eV": 4.09, "gap_type": null, "least_direct_gap_eV": null, "sizes_of_the_largest_moments_within_atomic_spheres_μB": {"Cu": 0.71}}, "ground_state": {"method": "r²SCAN+rVV10", "program": "dft", "energy_above_hull_meV_per_atom": 15, "band_gap_eV": 1.87, "magnetic_order": "antiferromagnetic", "kind_of_order_is_decided_in_this_method": false}, "notes_on_the_results": {"notes": ["The remaining notes are on the crystal's structure and ground state.", "The magnetic order is undecided, since the lowest states are too close to rank with confidence.", "The gap depends on the order: in r²SCAN+rVV10 and on the same k-points, another state, with a net moment of 1.0 μB per formula unit, has a gap that is 0.15 eV narrower."]}, "run_times": {"this_property": ["HSE06 single point with band energies (54 atoms, 24 k-points, bands at 5 k-points, spin-polarised): 86 s on 16 vCPUs (AMD EPYC)."]}}